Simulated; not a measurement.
{"material": "amorphous GeO₂", "defect": "Y in place of Ge", "method": "These results are calculated by density functional theory, in the hybrid HSE06 unless a key names another functional. The film is modelled by 6 periodic cells, with no surface, which were chosen from 11 for a low energy and a wide gap. First the learned potential PET-MAD-S 1.6 quenched them from the melt at about 60 K/ps, with springs to keep hot anions from pairing. r²SCAN then aged each by keeping whichever of over 100 local disturbances lowered it, and r²SCAN+rVV10 relaxed it to zero stress. Plain r²SCAN then relaxed its atoms once more. Each site is a random Ge atom of a cell. The film only relaxes about the defect, and isn't melted or annealed with it, so an impurity that was there during growth may be bonded otherwise. Our plane-wave PAW DFT code relaxed each charge at fixed volume and spin, first in r²SCAN (500 eV) from distorted starts and from the neighbouring charges' structures, and then in HSE06 (450 eV) from the best of those, at the k-point (¼, ¼, ¼), with Γ too for the band edges. Spin–orbit coupling and zero-point motion are left out. Charged cells have Kumagai and Oba's correction, and vertical levels that of Gake et al., both in our own code, with the film's dielectric constants from perturbation theory in r²SCAN, at Γ in one to three of its cells.", "known_error": "In our tests, mostly on vacancies, H and main-group guests in oxides and nitrides, a site's thermodynamic level in HSE06 moved by 0.05 eV in VASP at the same structures (root mean square), by 0.2 in a cell four times as large, and by 0.2 with 60% more starts, which moved a mean of six sites by 0.1. Most hardly moved, and a few by 1 eV or more. Those starts moved HSE06's vertical levels by 0.4 eV, and formation energies in both HSE06 and r²SCAN by 0.2, apart from two sites in Si₃N₄. Where we compared them, HSE06's gaps of such cells lay from about 1.5 eV under measured ones (SiO₂ and AlN) to about 1 over (Nb₂O₅), so whether a level near an edge is in a real film's gap isn't settled.", "check_against_measurements": "In HSE06, eleven vertical levels in amorphous oxides were 0.9 eV from measured absorption, photoemission and detrapping energies (root mean square), which misses our bar of 0.6, though an absorption also has the attraction that these leave out. The error in a change was 1.2 eV, against 2.1 for predicting none. HSE06's thermodynamic levels in two silicate glasses failed against redox potentials in melts: under 80% of pairs were in order, and changes were worse than predicting none. A melt compensates each charge and these cells don't, and the errors follow the defect's charge, by about 1 eV for each unit.", "definitions": "A level is the Fermi level at which two relaxed charges are equal in energy, whatever barrier lies between them. A vertical level keeps the atoms of its first charge, and has no attraction between electron and hole. Each method's edges are its own highest filled and lowest empty levels of the same cell with nothing added. They can be tail states, and they and the film's own traps can lie on the miscoordinated atoms that a fast quench leaves. U is the level at which a charge gains an electron less that at which it loses one. It is given only at sites where every carrier is on or beside the defect, and the spin on the Y changes in both steps with no bond between anions made or broken, so its mean needn't be the difference of the mean levels. A carrier counts as spread if under about half of it lies in a sphere of 15 atoms' volume. So small a cell can't hold a shallow, hydrogen-like state. A state with no unpaired electron is spin-restricted. Each method has its own state of each charge, which is the lowest that it found, except that one with a spread carrier has to be 0.7 eV lower to count, and one with a carrier trapped elsewhere 0.5 eV. Charges that weren't tried can be lower, as the film itself can trap further carriers. A bond is any contact within 0.45 Å of the covalent radii's sum that no third atom bridges at over 80°. Formation energies have the Fermi level at the method's own valence edge, and exchange atoms with hcp Y and Ge. They leave out what the glass itself gained, where undoing the defect shows a gain. If the Y held all the change, its formal valence would be the charge plus 4. An atom's spin or share is that in its Voronoi cell.", "charges_tried": ["0", "−1"], "site": "6 of 6", "place_angstrom": [9.01, 1.97, 5.55], "bonds_of_the_Ge_that_was_there_in_r2scan": "O at 1.72, O at 1.75, O at 1.76, O at 1.76 Å", "the_host_cells_atoms_by_number_of_bonds_in_r2scan": {"Ge": {"4": 36}, "O": {"2": 72}}, "structure_before_relaxing_made_from_the_r2scan_host": {"lattice_angstrom": [[12.216, -0.336, -0.375], [-0.352, 12.298, 0.174], [-0.378, 0.186, 11.481]], "positions_angstrom": {"Ge1": [4.86, 0.44, 0.19], "Ge2": [6.83, 8.52, 10.1], "Ge3": [-0.54, 3.35, 10.43], "Ge4": [0.73, 9.36, 10.86], "Ge5": [4.32, 2.21, 8.97], "Ge6": [9.07, 8.0, 1.31], "Ge7": [1.39, 0.42, 5.83], "Ge8": [5.92, 10.61, 8.27], "Ge9": [1.84, 3.31, 5.37], "Ge10": [2.24, 6.26, 4.77], "Ge11": [1.4, 2.48, 8.1], "Ge12": [11.34, 9.26, 7.46], "Ge13": [0.03, 0.58, 3.05], "Ge14": [2.13, 7.08, 8.0], "Ge15": [7.05, 9.04, 5.98], "Ge16": [1.27, 8.75, 3.51], "Ge17": [6.58, 1.39, 7.22], "Ge18": [6.08, 2.75, 1.65], "Ge19": [10.29, 5.98, 3.48], "Ge20": [3.29, 4.46, 1.14], "Ge21": [4.14, 5.23, 9.86], "Ge22": [1.81, 9.72, 6.42], "Ge23": [4.03, 10.02, 10.54], "Ge24": [-0.35, 6.58, 10.3], "Ge25": [3.63, 7.49, 2.4], "Ge26": [1.88, 1.79, 1.03], "Ge27": [6.91, 4.95, 11.27], "Ge28": [7.38, 5.02, 2.96], "Ge29": [11.21, 3.07, 3.67], "Ge30": [6.43, 7.96, 3.19], "Ge31": [9.42, 6.96, 6.29], "Ge32": [11.46, 10.01, 1.29], "Ge33": [9.22, 1.82, 8.48], "Ge34": [9.28, 11.52, 6.87], "Ge35": [8.71, 6.24, 9.04], "O36": [11.63, 1.87, 2.5], "O37": [2.03, 3.4, 1.7], "O38": [2.29, 3.55, 7.04], "O39": [2.88, 4.55, 10.86], "O40": [0.54, 10.41, 0.48], "O41": [0.18, 3.42, 8.85], "O42": [-0.02, 9.72, 9.33], "O43": [9.75, 2.62, 7.01], "O44": [10.88, 11.55, 1.84], "O45": [1.59, 0.6, 2.27], "O46": [3.52, 6.52, 8.88], "O47": [2.37, 8.69, 2.14], "O48": [0.56, 1.89, -0.12], "O49": [5.15, 1.23, 10.16], "O50": [9.58, 0.33, 5.34], "O51": [1.99, 6.26, 6.47], "O52": [7.41, 7.42, 8.84], "O53": [8.11, 7.6, -0.08], "O54": [2.33, 1.67, 4.97], "O55": [-0.35, 4.98, 11.04], "O56": [7.47, 2.04, 8.59], "O57": [10.27, 6.95, 2.03], "O58": [6.99, 3.31, 3.04], "O59": [6.51, 3.29, 11.62], "O60": [4.78, 3.91, 1.82], "O61": [9.41, 0.08, 8.22], "O62": [2.63, 1.84, 9.15], "O63": [5.15, 8.23, 2.01], "O64": [6.4, 11.95, 7.29], "O65": [4.89, 1.72, 7.39], "O66": [8.73, 5.37, 3.98], "O67": [9.08, 5.65, 7.42], "O68": [2.01, 11.43, 6.69], "O69": [8.31, 10.18, 6.35], "O70": [6.22, 6.23, 3.46], "O71": [10.04, 9.28, 0.63], "O72": [10.02, 8.15, 7.45], "O73": [4.78, 3.89, 8.95], "O74": [5.81, 9.23, 7.19], "O75": [5.75, 1.04, 1.59], "O76": [2.24, 9.49, 4.76], "O77": [9.56, 2.81, 4.15], "O78": [-0.15, 12.2, 4.83], "O79": [3.34, 1.26, 0.28], "O80": [10.88, 10.87, 7.05], "O81": [10.2, 6.75, 9.81], "O82": [3.65, 7.04, 4.11], "O83": [11.3, 4.65, 2.97], "O84": [0.3, 7.75, 11.42], "O85": [0.6, 6.76, 8.8], "O86": [2.43, 4.57, 4.33], "O87": [7.99, 8.47, 2.6], "O88": [8.1, 4.91, 10.01], "O89": [4.17, 11.19, 11.86], "O90": [10.01, 2.49, 9.87], "O91": [5.13, 8.65, 10.6], "O92": [2.62, 8.74, 7.64], "O93": [0.89, 7.09, 3.99], "O94": [7.26, 2.0, 5.72], "O95": [0.08, 3.34, 5.4], "O96": [2.45, 9.33, 10.61], "O97": [4.36, 10.87, 9.03], "O98": [10.63, 6.73, 5.05], "O99": [-0.19, 9.58, 3.14], "O100": [7.88, 5.41, 1.32], "O101": [7.87, 7.52, 5.71], "O102": [6.14, 9.1, 4.48], "O103": [7.12, 10.16, 9.5], "O104": [0.17, 9.12, 6.52], "O105": [5.48, 5.87, 10.8], "O106": [0.64, 1.18, 7.22], "O107": [3.06, 6.14, 1.46], "Y108": [9.01, 1.97, 5.55]}}, "gap_in_hse06_ev": 5.16, "gap_in_r2scan_ev": 3.88, "levels": [{"charges": "0/−1", "above_valence_edge_in_hse06_ev": 2.5, "below_conduction_edge_in_hse06_ev": 2.66, "above_valence_edge_in_r2scan_ev": 1.69, "notes_on_hse06": ["Here the spin changes on the atoms beside the Y, and hardly on the Y itself."]}], "vertical_levels": [{"from_charge": "0", "to_charge": "−1", "above_valence_edge_in_hse06_ev": 4.69, "below_conduction_edge_in_hse06_ev": 0.47}, {"from_charge": "−1", "to_charge": "0", "above_valence_edge_in_hse06_ev": 0.95, "below_conduction_edge_in_hse06_ev": 4.2}], "states_in_hse06": [{"charge": "0", "unpaired_electrons": 1, "carriers": "on or beside the defect", "lowest_of_the_charges_tried_at_fermi_levels": "below 2.50 eV", "formation_energy_in_r2scan_ev": -2.18, "bonds_of_the_added_Y": "O at 2.09, O at 2.09, O at 2.20, O at 2.23, O at 2.58, O at 2.59 Å", "atoms_with_most_spin": [{"atom": "O50", "spin": 0.53, "from_the_added_atom_angstrom": 2.2, "bonds": "Ge at 1.74, Y at 2.23 Å"}, {"atom": "O43", "spin": 0.49, "from_the_added_atom_angstrom": 2.2, "bonds": "Ge at 1.76, Y at 2.20 Å"}], "unpaired_electrons_tried_in_either_method": [1], "starts": {"HSE06": 3, "r²SCAN": 9}, "largest_force_ev_per_angstrom": 0.009, "relaxed_positions_of_atoms_that_moved_over_0.15_angstrom": {"Ge5": [4.22, 2.15, 9.08], "Ge13": [0.22, 0.53, 2.99], "Ge15": [7.09, 9.2, 5.95], "Ge17": [6.35, 1.39, 7.17], "Ge29": [11.34, 2.99, 3.35], "Ge33": [9.06, 1.84, 8.47], "Ge34": [9.19, 11.7, 6.95], "O36": [12.19, 1.89, 2.3], "O41": [0.03, 3.34, 8.8], "O45": [1.73, 0.45, 2.11], "O50": [9.46, 0.76, 5.69], "O56": [7.33, 2.11, 8.48], "O57": [10.1, 6.91, 2.14], "O59": [6.63, 3.24, 11.71], "O61": [9.31, 0.1, 8.38], "O62": [2.5, 1.94, 9.26], "O65": [4.66, 1.5, 7.54], "O66": [8.8, 5.03, 4.01], "O69": [8.31, 10.41, 6.15], "O70": [6.4, 6.33, 3.57], "O77": [9.76, 2.41, 3.37], "O79": [3.4, 1.4, 0.32], "O80": [10.78, 11.0, 7.13], "O87": [7.97, 8.65, 2.6], "O94": [6.66, 2.05, 5.64], "O95": [0.03, 3.3, 5.23], "O101": [7.93, 7.69, 5.65], "O104": [0.12, 9.3, 6.5], "Y108": [8.55, 2.69, 5.06]}}, {"charge": "−1", "unpaired_electrons": 0, "lowest_of_the_charges_tried_at_fermi_levels": "above 2.50 eV", "formation_energy_in_r2scan_ev": -0.49, "correction_included_in_hse06_ev": 0.22, "bonds_of_the_added_Y": "O at 2.11, O at 2.12, O at 2.12, O at 2.13, O at 2.69 Å", "unpaired_electrons_tried_in_either_method": [0], "starts": {"HSE06": 1, "r²SCAN": 7}, "largest_force_ev_per_angstrom": 0.025, "relaxed_positions_of_atoms_that_moved_over_0.15_angstrom": {"Ge3": [-0.68, 3.3, 10.33], "Ge13": [0.24, 0.53, 2.99], "Ge17": [6.32, 1.35, 7.13], "Ge29": [11.37, 3.04, 3.3], "Ge33": [9.06, 1.92, 8.26], "Ge34": [9.22, 11.64, 6.74], "O36": [12.22, 1.89, 2.29], "O41": [0.04, 3.37, 8.76], "O43": [9.47, 2.78, 6.84], "O45": [1.73, 0.45, 2.07], "O50": [9.36, 0.28, 5.18], "O56": [7.3, 2.0, 8.46], "O61": [9.38, 0.18, 8.1], "O62": [2.5, 1.96, 9.26], "O65": [4.63, 1.51, 7.52], "O66": [8.85, 5.08, 3.98], "O69": [8.28, 10.15, 6.56], "O70": [6.38, 6.24, 3.59], "O77": [9.77, 2.56, 3.2], "O78": [0.02, 12.18, 4.77], "O79": [3.39, 1.44, 0.32], "O83": [11.53, 4.76, 2.94], "O90": [9.89, 2.48, 9.74], "O94": [6.62, 1.97, 5.59], "O95": [0.04, 3.25, 5.2], "Y108": [8.63, 2.25, 4.97]}}]}